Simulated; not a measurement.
{"formula": "SrIn", "space_group": "Cmcm", "property": "plasma frequency and Fermi velocity", "method": {"name": "r²SCAN", "program": "The DFT code and BoltzTraP2 26.3.1", "known_error": "In our tests on 28 metals, its plasma frequencies missed the measured ones by 13% in the median and were mostly too high, most of all in the magnets Fe and FeSn, at 1.7 and 2.6 times the measured."}, "notes": ["BoltzTraP2 interpolated the bands from 261 irreducible k-points. The sums over the Fermi surface are at 300 K, without spin–orbit coupling. The plasma frequency is Drude's, unscreened. All electrons are taken to have one mean free path λ, which isn't calculated. Correlations that make electrons heavier are left out."], "structure": {"cell": {"a": 4.458, "b": 12.791, "c": 4.969}, "sites": [["Sr", "4c", 0, 0.1456, 0.25], ["In", "4c", 0, 0.4289, 0.25]], "relaxed_in": "r²SCAN", "starting_structure": "a calculated one from the Alexandria database"}, "values": {"plasma_frequency_eV": 3.51, "rms_fermi_velocity_1e5_m_per_s": 5.97, "resistivity_times_mean_free_path_1e-16_ohm_m2": 26.1, "lowest_plasma_frequency_eV": 1.34, "highest_plasma_frequency_eV": 5.5, "resistivity_times_mean_free_path_along_best_axis_1e-16_ohm_m2": 11.6, "resistivity_times_mean_free_path_along_worst_axis_1e-16_ohm_m2": 102}, "ground_state": {"method": "r²SCAN", "program": "dft", "energy_above_hull_meV_per_atom": 0, "magnetic_order": "none"}, "notes_on_the_results": {"notes": ["The plasma frequency is 5.50 eV along a, 2.20 along c and 1.34 along b, with a root mean square of 3.51. On their own k-mesh, these sums have 0.47 states per eV and atom at the Fermi level.", "The resistivity times λ is 11.6 × 10⁻¹⁶ Ω m² along a, 52.6 along c and 102 along b, with a harmonic mean of 26.1."]}, "run_times": {"this_property": ["r²SCAN single point with band energies, 3 runs (4 atoms, 324 k-points): from 10 s (bands at 102 k-points) to 21 s (bands at 320 k-points) on 4 vCPUs, summing to 42 s.", "BoltzTraP2, band interpolation and Boltzmann transport, 2 runs (4 atoms): 5 s (4 bands, 102 irreducible k-points) and 5 s (5 bands, 261 irreducible k-points) on 4 vCPUs (AMD EPYC).", "Together these used 3.5 vCPU-minutes."]}}